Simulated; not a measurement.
{"formula": "SrAu2InGa", "space_group": "I-4m2", "property": "orbital make-up of the electronic states", "method": {"name": "r²SCAN, with Löwdin's projections of the states", "program": "our DFT code", "known_error": "In our tests on 61 crystals, our DFT code and VASP agreed within 0.05 eV on a centre and 1 point on a share nine times in ten, but another choice of orbitals often changes a share by 10 to 60% of itself, and typically moves a centre by 0.1 eV, or by 0.3 for an early metal's d and 0.7 for a metal's p."}, "notes": ["Our DFT code projects the states on free atoms' orbitals, made orthogonal by Löwdin's method, and our own script averages over energy, so counts and shares are approximate.", "A shell's centre is the mean energy of the middle 80% of its filled states, over all its element's atoms, and its marks are the means around their 10% and 90% points. Its count includes its share of the bonds, so a formally empty shell has one too.", "Energies are from the Fermi level, and states are counted down to −12 eV, or −17 for In 5s, In 5p, Ga 4s and Ga 4p. A shell may have gaps between its marks, so its centre is a mean and needn't be a level. Weight in a distant band can pull a mark far out, and the centre too.", "Densities of states are of both spins, and are converged to about 5%, except beside narrow peaks and in dips. Those at the Fermi level are averaged over about 0.1 eV, so beside a steep edge they take in its tail.", "The rest of the states lies in shells that aren't named, such as most elements' outer s, or in no orbital, as between the atoms. Most metals' empty p shells aren't projected on, so their neighbours' counts and shares take in part of that weight.", "The empty d shell of Sr is projected on for the shares, and not for the counts.", "The d shell of Sr is wide enough to take in part of the neighbours' states, so its weight at the Fermi level can be too high.", "These states are calculated without spin–orbit coupling, which would split Au 5d and In 5p."], "values": {"filled_shells": {"Au 5d": {"electrons_per_atom": 9.7, "centre_eV": -4.89, "lower_mark_eV": -5.9, "upper_mark_eV": -3.7}, "In 5s": {"electrons_per_atom": 1.3, "centre_eV": -5.64, "lower_mark_eV": -9.0, "upper_mark_eV": -1.3}, "In 5p": {"electrons_per_atom": 2.3, "centre_eV": -3.35, "lower_mark_eV": -7.6, "upper_mark_eV": -0.3}, "Ga 4s": {"electrons_per_atom": 1.4, "centre_eV": -6.01, "lower_mark_eV": -9.0, "upper_mark_eV": -1.5}, "Ga 4p": {"electrons_per_atom": 2.4, "centre_eV": -3.14, "lower_mark_eV": -7.2, "upper_mark_eV": -0.3}}, "states_at_the_fermi_level_per_eV_per_atom": 0.48, "mean_states_per_eV_per_atom_in_ranges_from_the_fermi_level": {"−1.5 to 0 eV": 0.41, "−0.3 to 0 eV": 0.5, "0 to 0.3 eV": 0.45, "0 to 1.5 eV": 0.37}, "shares_at_the_fermi_level_percent": {"Ga 4p": 26, "In 5p": 23, "Sr 4d": 21, "Au 5d": 10, "In 5s": 3, "Ga 4s": 2, "the rest": 15}, "states_at_the_fermi_level_per_eV_per_atom_of_its_element": {"Sr 4d": 0.51, "Au 5d": 0.12, "In 5s": 0.061, "In 5p": 0.55, "Ga 4s": 0.056, "Ga 4p": 0.62}}, "structure": {"cell": {"a": 4.427, "c": 11.899}, "sites": [["Sr", "2a", 0, 0, 0], ["Au", "4e", 0, 0, 0.3839], ["In", "2c", 0, 0.5, 0.25], ["Ga", "2d", 0, 0.5, 0.75]], "relaxed_in": "r²SCAN", "starting_structure": "a calculated one from the Alexandria database"}, "ground_state": {"method": "r²SCAN", "program": "our DFT code", "energy_above_hull_meV_per_atom": 46, "magnetic_order": "none"}, "notes_on_the_results": {"notes": ["Within 1.5 eV of the Fermi level the density of states, per eV and atom and averaged over about 0.1 eV, is highest (0.51) at −0.10 eV. Within 1.5 eV of the Fermi level it is lowest (0.29) at the upper end of that range."]}, "run_times": {"this_property": ["Our DFT code, r²SCAN single point with density of states, 2 runs (5 atoms, 9×9×9 k-mesh, 16×16×16 k-mesh for the density of states): 18 to 21 s each on 16 vCPUs (AMD EPYC).", "Of these, the runs added for the analysis of the shells (methods run: r²SCAN) used 4.8 vCPU-minutes.", "Of these, the runs added for the analysis of the Fermi level (methods run: r²SCAN) used 5.6 vCPU-minutes.", "A calculation may also rest on runs that weren't added for it."]}}